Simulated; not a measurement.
{"formula": "Ba8AgBi5", "space_group": "I-4", "property": "relaxed structure and formation energy", "method": {"name": "r²SCAN+rVV10", "program": "our DFT code"}, "notes": ["A learned potential took the relaxation's first steps, and DFT finished it. No distortion of lower symmetry was looked for, except any that an order of spins or orbitals brings, so the crystal may be unstable against one.", "The values with spin–orbit coupling rest on a further run, with no atom moved. All the others leave it out. In our tests on six compounds, our DFT code and VASP differed by 0.01 eV per atom on average in the coupling's effect on the formation energy.", "The hull is built from a list of measured and predicted phases of these elements, in the same method. Most of those were relaxed by a learned potential and then loosely by DFT, which in a few left the potential's cell as it was.", "In our tests the cohesive energies of 22 transition metals missed by 0.4 eV per atom on average, and a compound carries its elements' errors in proportion.", "Without spin–orbit coupling, which lowers free atoms of Tl, Pb, Bi and Po, the cohesive energy is too high.", "A label such as Ba1 counts that element's sites, in the structure's order.", "The formation energy is relative to bcc Ba, fcc Ag and rhombohedral Bi.", "Our list of phases has no other structure of this formula, so none was compared.", "Its two gaps alone don't show whether spin–orbit coupling has inverted the bands.", "With spin–orbit coupling a gap in r²SCAN+rVV10 is usually too narrow, unless the bands are inverted, so it needn't be nearer the real one than the gap without."], "caution": "Some of these results are doubtful; see the notes after them.", "values": {"formation_energy_eV_per_atom": -1.08, "energy_above_hull_meV_per_atom": 1, "cohesive_energy_eV_per_atom": 3.49, "band_gap_eV": 0.9, "gap_is_direct": false, "least_direct_gap_eV": 0.99, "density_g_per_cm3": 6.32, "volume_Å3_per_atom": 42.22, "magnetic_order": "none", "formation_energy_with_spin_orbit_eV_per_atom": -1.068, "band_gap_with_spin_orbit_eV": 0.58, "least_direct_gap_with_spin_orbit_eV": 0.66, "dimensions_of_bonding": 3, "is_polar": false, "nearest_neighbours_Å": {"Ba–Bi": 3.48, "Ba–Ag": 3.62}, "neighbours": {"Ba1": "5 Bi at 3.48 to 3.85 Å, 1 Ag at 3.90 Å and 3 Ba (1 at 3.99, 1 at 4.14 and 1 at 4.16 Å)", "Ba2": "5 Bi at 3.52 to 3.76 Å, 1 Ag at 3.62 Å and 3 Ba (1 at 3.93, 1 at 3.99 and 1 at 4.14 Å)", "Ag": "8 Ba (4 at 3.62 and 4 at 3.90 Å)", "Bi1": "8 Ba (4 at 3.51 and 4 at 3.73 Å)", "Bi2": "8 Ba at 3.48 to 3.85 Å"}, "lowest_mixture_of_other_formulas": [{"formula": "Ba3Bi2", "space_group": "I-42d", "share_of_atoms": 0.571, "formation_energy_eV_per_atom": -1.177, "structure_is_by_analogy": true}, {"formula": "Ba5Bi3", "space_group": "P6_3/mcm", "share_of_atoms": 0.343, "formation_energy_eV_per_atom": -1.155, "structure_is_from": "the Materials Project"}, {"formula": "BaAg5", "space_group": "P6/mmm", "share_of_atoms": 0.086, "formation_energy_eV_per_atom": -0.147, "structure_is_from": "the Materials Project"}], "energy_above_that_mixture_meV_per_atom": 1}, "structure": {"cell": {"a": 10.583, "c": 10.557}, "sites": [["Ba", "8g", 0.0741, 0.1823, 0.312], ["Ba", "8g", 0.0751, 0.3301, 0.9492], ["Ag", "2a", 0, 0, 0], ["Bi", "2c", 0, 0.5, 0.25], ["Bi", "8g", 0.1294, 0.2515, 0.6296]], "relaxed_in": "r²SCAN+rVV10", "before_relaxation": {"source": "a calculated one from the Alexandria database", "space_group": "I-4", "cell": {"a": 10.75, "c": 10.72}, "sites": [["Ba", "8g", 0.0723, 0.1845, 0.3143], ["Ba", "8g", 0.0735, 0.3287, 0.9476], ["Ag", "2a", 0, 0, 0], ["Bi", "2c", 0, 0.5, 0.25], ["Bi", "8g", 0.1301, 0.2518, 0.63]]}}, "notes_on_the_results": {"notes": ["The relaxed crystal is itself among the listed phases, one from Alexandria.", "No moments survive from a start with parallel spins.", "The band gap is indirect, from a point near k = (0.29, 0.04, 0) to the zone-boundary point k = (0.5, 0, 0.5). The least direct gap lies at a point near k = (0.37, 0.26, 0.49). Here k is in the reciprocal axes of the conventional cell.", "At its size, the gap in r²SCAN+rVV10 is typically 20 to 40% too narrow, by our tests, and can be under half the real one."], "on_the_method": {"known_error": "On compounds with a large volume per atom in our tests, it missed measured formation enthalpies by 0.06 eV per atom and volumes by 1.7% on average. Its competing phases and elements may have used any of our builds. Put on one zero, their energies agreed within 0.13 meV per atom in nine of ten, but about one magnetic run in fifty ended in another state."}}, "run_times": {"relaxation_and_ground_state": ["The learned potential PET-MAD, first guess at the structure, which DFT may not use (14 atoms): 12 s on 4 vCPUs (AMD EPYC).", "Our DFT code, r²SCAN+rVV10 single point, 2 runs (14 atoms, 3×3×3 k-mesh): 27 s and 29 s (spin-polarised) on 4 vCPUs.", "Our DFT code, r²SCAN+rVV10 relaxation, 2 runs (14 atoms): 11 s (3×3×3 k-mesh, 5 steps) and 14 s (4×4×4 k-mesh, 2 steps) on 16 vCPUs (AMD EPYC).", "Our DFT code, r²SCAN+rVV10 single point with band energies, 3 runs (14 atoms, 45 k-points): from 12 s (bands at 15 k-points) to 26 s (bands at 53 k-points) on 16 vCPUs (AMD EPYC), summing to 59 s.", "Our DFT code, r²SCAN+rVV10+SOC single point with band energies, 2 runs (14 atoms, 3×3×3 k-mesh): 20 s (bands at 10 k-points) and 38 s (with a search for the band edges over many further k-points) on 16 vCPUs (AMD EPYC).", "Together these used 42 vCPU-minutes."]}}